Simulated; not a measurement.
{"property": "capture of carriers at a defect's level", "host": "rutile TiO₂", "formula": "TiO2", "space_group": "P4_2/mnm", "defect": "Hg on a site of Ti", "symbol": "Hg_Ti", "level": "(+2/+1)", "series": ["Capture at the levels of Hg_Ti in rutile TiO₂", "Capture at the (+2/+1) level of Hg_Ti in rutile TiO₂, alone and with a neighbouring defect", "Capture at the (+2/+1) level of defects on a site of Ti in rutile TiO₂", "Capture at the (+2/+1) level of Hg on a cation's site, in several hosts"], "method": "Every value is calculated by DFT, and not measured, in our plane-wave PAW DFT code. Each is under its method's name: the screened hybrid HSE06; DD-r²SCAN, which is r²SCAN with a share of 1/ε∞ = 0.143 of unscreened exact exchange; the middle-range hybrid HISS; or plain r²SCAN, whose gap is too narrow. The cell has 144 sites, on r²SCAN's lattice, with one mean-value k-point and smooth cutoffs centred on 510 eV (HSE06 and HISS) and 540 eV (DD-r²SCAN and r²SCAN). Each charge's start came from a search of many sites, shapes and spins in r²SCAN and HSE06. HSE06 relaxed those starts. To find two states that a downhill path joins, one charge's structure is then given the other charge and relaxed. Each method relaxed both states at those spins, and followed each along the line through the minima, with closed shells kept unpolarised. Lower electronic states were searched for at both minima's structures, and not at the other points. The points take a looser SCF tolerance than the default, which moved a test's energy by under 0.2 meV. Where the carrier leaves its orbital on the defect, the difference of the two curves is extended as a straight line. Levels have Kumagai and Oba's correction (Phys. Rev. B 89, 195205), and count from that method's own band edges. The ions beyond the cell are added, as a second vibration that a point charge displaces, to the relaxation energies, Huang–Rhys factors, light, barriers and cross-sections. Cross-sections follow Alkauskas, Yan and Van de Walle (Phys. Rev. B 90, 075202), on each method's anharmonic curves. All take HSE06's electron–phonon coupling with the bands within 26 meV of the edge, uncorrected for the cell's charge, and a point charge's Sommerfeld factor at HSE06's harmonic mean mass. That analysis is by our own code. There is no spin–orbit coupling, dispersion term, vibrational entropy or narrowing of the gap by vibrations.", "lab_check": {"result": "This kind missed most of the marks that were set before it was compared with measurements. Only its levels passed. The figures are HSE06's, mostly for Si, Ge and GaN, and no gate oxide or silicon nitride was checked.", "levels": "Passed in HSE06 and DD-r²SCAN, and missed in the other two. 55 of 57 were found, and missed by 0.13 eV on average (10% of the gap), and by up to 0.67. DD-r²SCAN's missed by 0.13, HISS's by 0.18 and r²SCAN's by 0.28. Differences within a host missed by 0.14 eV, which is 90% of their mean size, though those over 0.2 eV had the right sign in 93% of pairs. The only three in oxides (Ga₂O₃ and ZnO) were all about 0.4 eV too shallow (34 to 71% of their depth). HSE06's gaps of GaN and AlN are 8% too narrow, and the other hybrids' 5 to 16% too wide. Oxides' gaps may be further off.", "relaxation_energies": "Missed. 20 were too large by 0.17 eV on average (53% of the measured mean), as an offset and not a factor, and the other hybrids' were larger still. In GaN about 0.07 eV of that comes from how the measured ones are defined. Changes within a host were good to 28%, and those over 0.1 eV had the right sign in 96% of pairs. Ten phonon energies were 37% too low, largely as they leave out the ions beyond the cell.", "light": "Missed. All 16 energies were too low, by 0.45 eV on average (17%; DD-r²SCAN's missed by 12% and HISS's by 11%) and by up to 1.3 in ZnO, though changes over 0.2 eV within a host all had the right sign. Ten widths in GaN were within 11% on average, but their order was unreliable.", "cross_sections": "Missed badly. 30 of 44 got a value. The 16 that release under three times their relaxation energy were off by a median factor of 10, and by up to 10⁵. The other 14 were off by a median factor of about 6,000, and by up to 10¹⁰ or more, nearly all too low, as were all 7 at attractive centres.", "barriers": "Missed. The cross-sections' own had a value for only 11, which missed by 0.02 eV on average, or as much as their size. Of the 16 classical barriers on the curves, 8 were under 0.1 eV, and the rest were 0.12 to 2.3 eV. So a high barrier or a small cross-section here doesn't show that the real capture is slow."}, "known_error": "A random sample, of 69 levels of 25 defects, was repeated in HSE06 in a cell about twice as large, at one k-point. In gaps over 2 eV the levels moved by 0.3% of the gap on average, the relaxation energies by 1.5% of their mean and the barriers by 5% of theirs. In narrower gaps those were 1.3%, 7% and 27%, the last mostly in a few cases. Cross-sections typically moved under twofold, but at worst by over 10⁵ (in Ge). By the later, fuller set of those repeats, about one in nine distances between the minima, and one in seven Huang–Rhys factors, moved by 10% or more. Searching 26 crossings in all coordinates changed their barriers by about 20% of their mean, and lowered 5 by over 0.1 eV. In a small cell, VASP's HSE06 repeated 172 sums of the two relaxation energies to 0.3% of their mean in the wider gaps, and to 0.5% in the narrower. In one more it ended in another electronic state, and was 55% higher. A barrier that rests on an extended curve is rough. Searching 47 defects again, with three times the random moves, found a state that was over 0.1 eV lower at 5 of their 154 stable charges (3%), all in oxides.", "definitions": "Q is the mass-weighted distance along the straight line from the higher charge's minimum (x = 0) to the lower's (x = 1). A charge's relaxation energy is its energy at the other's structure above its own minimum. Its phonon energy is from the cell's curvature along Q about that minimum, and its Huang–Rhys factor counts the phonons in its relaxation. A barrier on the curves is the least classical energy at which the two states meet, with the carrier at its band's edge. Tunnelling or a crossing off the line can make a real activation energy far lower, and a repulsive centre's field adds to it. Marcus's is (released − λ)²/4λ, for the mean relaxation energy λ, where the two are within twofold. A capture is inverted if it releases more than the final charge's relaxation energy. Light's energies are vertical ones, between the level and that band's edge. They're given where they lie in the gap and both charges keep the carrier on the defect, and don't show that it glows. A width is at half height, for a Gaussian. It takes one vibration along the line for all those in the cell, and so is narrower than they would give wherever soft and stiff ones both take part. A cross-section is for direct capture by many phonons alone, into one final structure, and is the coefficient over √(3kT/m), with the density-of-states mass. It leaves out capture through excited or hydrogen-like states, other vibrations, Auger capture and light, so a real one can be far larger. The carrier is taken to be in its band, though many oxides trap holes by themselves. A host's atom between the sites, with an empty site beside it, has sometimes just swung aside by about 1 Å, with its bonds whole. A small v is a vacancy.", "notes_with_values_in_HSE06_unless_they_name_another_method": ["This host has a very soft polar vibration, so its values depend more than most on the cell and the lattice.", "In this host HSE06 traps a hole with no defect, about 0.23 eV from its band's edge, and an electron about 0.21 eV from its own. So a defect binds one only by as much as its level is deeper than that.", "Some of these results are doubtful; see the notes after them."], "band_gap_eV": {"HSE06": 3.42, "DD-r²SCAN": 3.47, "HISS": 4.16, "r²SCAN": 2.22}, "level_above_valence_band_eV": {"HSE06": 0.91, "DD-r²SCAN": 0.95, "HISS": 1.3, "r²SCAN": 0.41}, "distance_between_the_minima_u½Å": {"HSE06": 2.02, "DD-r²SCAN": 1.76, "HISS": 1.66, "r²SCAN": 1.5}, "longest_move_of_an_atom_Å": {"HSE06": 0.13, "DD-r²SCAN": 0.13, "HISS": 0.13, "r²SCAN": 0.11}, "part_of_each_relaxation_energy_from_ions_beyond_the_cell_eV": 0.26, "states": [{"charge": 2, "net_spin_μB": 0, "structure_in_HSE06": "One O lies between the sites, with 1 O at 1.44 Å and 2 Ti at 1.95 to 2.18 Å. One Hg lies on a 6-fold site of Ti, with 5 O at 1.96 to 2.36 Å. A 3-fold site of O is empty, 1.02 Å from the O and 1.86 Å from the Hg. Those two atoms are 2.76 Å apart.", "relaxation_energy_eV": {"HSE06": 0.94, "DD-r²SCAN": 0.89, "HISS": 1.08, "r²SCAN": 0.69}, "phonon_energy_meV": {"HSE06": 40, "DD-r²SCAN": 44, "HISS": 53, "r²SCAN": 45}, "Huang_Rhys_factor": {"HSE06": 20.0, "DD-r²SCAN": 17.0, "HISS": 18.0, "r²SCAN": 12.0}}, {"charge": 1, "net_spin_μB": 1, "structure_in_HSE06": "One O lies between the sites, with 1 O at 1.44 Å and 2 Ti at 1.95 to 2.19 Å. One Hg lies on a 6-fold site of Ti, with 5 O at 2.07 to 2.34 Å. A 3-fold site of O is empty, 1.01 Å from the O and 1.85 Å from the Hg. Those two atoms are 2.74 Å apart.", "relaxation_energy_eV": {"HSE06": 1.08, "DD-r²SCAN": 1.03, "HISS": 1.22, "r²SCAN": 0.86}, "phonon_energy_meV": {"HSE06": 41, "DD-r²SCAN": 45, "HISS": 53, "r²SCAN": 47}, "Huang_Rhys_factor": {"HSE06": 23.0, "DD-r²SCAN": 20.0, "HISS": 21.0, "r²SCAN": 16.0}}], "electron_capture": {"reaction": "Hg_Ti(+2) + e⁻ → Hg_Ti(+1)", "centre": "attractive", "energy_released_eV": {"HSE06": 2.51, "DD-r²SCAN": 2.53, "HISS": 2.85, "r²SCAN": 1.8}, "Marcus's_barrier_eV": {"HSE06": 0.56, "DD-r²SCAN": 0.64, "HISS": 0.63, "r²SCAN": 0.34}, "emitted_light_eV": {"HSE06": 1.43, "DD-r²SCAN": 1.5, "HISS": 1.63, "r²SCAN": 0.94}, "its_width_at_0_K_eV": {"HSE06": 0.58, "DD-r²SCAN": 0.59, "HISS": 0.67, "r²SCAN": 0.55}, "absorbed_light_that_frees_the_carrier_eV": {"DD-r²SCAN": 3.42, "HISS": 3.94}, "doubts_on_the_cross_section": "The coupling is that of one of several orbitals of nearly the same energy, so the carrier's own may differ. An attractive centre often captures much faster through its hydrogen-like states.", "direct_multiphonon_cross_section_at_300_K_cm²": {"HSE06": 1.7e-19, "DD-r²SCAN": 6.6e-20, "HISS": 6.9e-20, "r²SCAN": 1.2e-17}, "its_range_among_the_hybrids_in_decades": 0.4, "in_HSE06": {"coupling_eV_per_u½Å": 0.017, "coupling_taken_at": "Hg_Ti(+1)", "Sommerfeld_factor_at_300_K": 1.3, "coefficient_at_300_K_cm³_per_s": 2.1e-12, "cross_section_cm²": {"150 K": 5.5e-20, "450 K": 6.6e-19}, "its_activation_energy_near_300_K_eV": 0.07}}, "hole_capture": {"reaction": "Hg_Ti(+1) + h⁺ → Hg_Ti(+2)", "centre": "repulsive", "energy_released_eV": {"HSE06": 0.91, "DD-r²SCAN": 0.95, "HISS": 1.3, "r²SCAN": 0.41}, "barrier_rests_on_an_extended_curve_in": "DD-r²SCAN", "barrier_on_the_curves_eV": {"HSE06": 0.0, "DD-r²SCAN": 0.0, "HISS": 0.01, "r²SCAN": 0.04}, "Marcus's_barrier_eV": {"HSE06": 0.0, "DD-r²SCAN": 0.0, "HISS": 0.0, "r²SCAN": 0.04}, "emitted_light_eV": {"DD-r²SCAN": 0.06, "HISS": 0.22}, "absorbed_light_that_frees_the_carrier_eV": {"HSE06": 1.98, "DD-r²SCAN": 1.98, "HISS": 2.52, "r²SCAN": 1.28}, "doubts_on_the_cross_section": "The coupling along the line is very weak, as it is where symmetry forbids it, so other vibrations, or a band just past the edge, may carry the capture.", "direct_multiphonon_cross_section_at_300_K_cm²": {"HSE06": 8.3e-17, "DD-r²SCAN": 6.5e-17, "HISS": 4.1e-17, "r²SCAN": 1.7e-17}, "its_range_among_the_hybrids_in_decades": 0.3, "in_HSE06": {"coupling_eV_per_u½Å": 0.0028, "coupling_taken_at": "Hg_Ti(+2)", "Sommerfeld_factor_at_300_K": 0.79, "coefficient_at_300_K_cm³_per_s": 6e-10, "cross_section_cm²": {"150 K": 1.2e-16, "450 K": 6.3e-17}, "its_activation_energy_near_300_K_eV": -0.02}}, "agreement_between_methods": {"the_level_lies": {"in the gap's lower half": "HSE06, DD-r²SCAN, HISS and r²SCAN"}, "the_lower_barrier_on_the_curves_is": {"the hole's": "HSE06, DD-r²SCAN, HISS and r²SCAN"}, "the_electron's_capture_is": {"inverted": "HSE06, DD-r²SCAN, HISS and r²SCAN"}, "the_hole's_capture_is": {"not inverted": "HSE06 and r²SCAN", "inverted": "DD-r²SCAN and HISS"}, "range_of_λ_among_the_hybrids_as_percent_of_its_mean": 19}, "atoms_in_HSE06": {"orbital_that_takes_the_carrier": "By Löwdin's projections at x = 0.5 and one k-point, which can make like atoms differ, it has 22% on Hg1 (mostly d), 15% on O5 (mostly p), 14% on O3 (mostly p), 13% on O4 (mostly p) and 13% on O6 (mostly p), and 3% on the half of the atoms that is furthest from the defect.", "bonds_and_near_distances_that_change_most_Å_from_+2_to_+1": ["Ti5–O3 2.165 → 2.000", "O8–Ti6 2.149 → 1.993", "O5–Hg1 1.983 → 2.103", "O5–Ti3 2.034 → 1.919", "O3–Hg1 1.964 → 2.077", "O4–Ti4 2.044 → 1.950"], "columns": "atom | place at x = 0, in Å from the defect's middle | move to x = 1, in Å | moments at x = 0 and 1, in μB | Bader charges likewise", "nearest_atoms": ["O1 | 0.27 0.80 0.91 | 0.00 -0.01 -0.01 | 0.00 0.00 | -0.66 -0.66", "Hg1 | -0.56 -0.82 -1.17 | 0.00 -0.01 0.01 | 0.00 0.27 | 1.60 1.40", "O2 | 0.61 1.99 1.65 | 0.00 -0.01 0.00 | 0.00 0.00 | -0.70 -0.71", "Ti1 | 1.98 1.44 0.21 | -0.01 0.01 -0.01 | 0.00 0.00 | 2.40 2.40", "O3 | -1.43 -1.68 0.37 | -0.07 -0.07 0.09 | 0.00 0.16 | -1.04 -1.10", "O4 | 0.82 -2.23 -1.19 | 0.06 -0.08 -0.01 | 0.00 0.14 | -1.05 -1.10", "O5 | 0.28 0.02 -2.76 | 0.05 0.04 -0.08 | 0.00 0.17 | -1.05 -1.10", "O6 | -2.00 0.55 -1.19 | -0.08 0.05 0.00 | 0.00 0.14 | -1.06 -1.10", "Ti2 | -0.64 -0.89 1.95 | -0.03 0.00 -0.02 | 0.00 0.01 | 2.42 2.42", "O7 | -1.62 -1.89 -2.98 | 0.01 0.01 0.02 | 0.00 0.00 | -1.13 -1.14", "Ti3 | 1.71 1.47 -2.73 | -0.04 -0.04 -0.01 | 0.00 0.01 | 2.46 2.46", "Ti4 | 1.69 -3.25 -2.74 | -0.05 0.02 -0.01 | 0.00 0.01 | 2.46 2.46", "Ti5 | -2.97 -3.19 0.27 | 0.05 0.05 0.01 | 0.00 0.01 | 2.46 2.46", "O8 | 2.55 -4.04 -1.21 | 0.04 -0.05 0.00 | 0.00 0.02 | -1.20 -1.22", "Ti6 | 4.08 -5.55 -1.18 | -0.05 0.08 0.01 | 0.00 0.00 | 2.45 2.46"]}, "curves_in_HSE06": {"columns": "x | Q in u½Å | the cell's energy in eV above its own minimum, of Hg_Ti(+2) | of Hg_Ti(+1). Brackets mark a point that the curve leaves out, as one charge's electrons are changing their state there or before it, and a dash one that wasn't obtained.", "points": ["-1.66 | -3.35 | 2.629 | –", "-1.26 | -2.54 | 1.424 | (3.908)", "-0.85 | -1.73 | 0.621 | 2.873", "-0.44 | -0.89 | 0.155 | 1.717", "0.00 | 0.00 | 0.000 | 0.821", "0.25 | 0.50 | 0.046 | 0.459", "0.50 | 1.01 | 0.180 | 0.204", "0.75 | 1.51 | 0.393 | 0.051", "1.00 | 2.02 | 0.678 | 0.000", "1.41 | 2.86 | (1.265) | 0.141", "1.85 | 3.74 | (1.809) | 0.604", "2.29 | 4.63 | – | 1.237", "3.54 | 7.15 | – | 4.919"]}, "host_crystal": {"primitive_cell_Å": ["0.0000 0.0000 2.9532", "4.5962 0.0000 0.0000", "0.0000 4.5962 0.0000"], "supercell_matrix": [[3, 0, 2], [-3, 2, 0], [-3, 0, 2]], "nearest_image_Å": 12.8, "means_over_directions_in_r²SCAN": {"optical_permittivity": 7.0, "static_permittivity": 562.0, "mean_longitudinal_optical_phonon_meV": 95}, "masses_of_one_band_and_valley_in_HSE06": {"electron": {"density_of_states": 0.89, "harmonic_mean": 0.84}, "hole": {"density_of_states": 2.6, "harmonic_mean": 2.6}}}, "notes_on_the_results": {"notes_with_values_in_HSE06_unless_they_name_another_method": ["Hg_Ti(+1) is never the lowest charge (a negative U), by at least 0.04 eV: +2 and -2 are equal at 0.87 eV from the valence band's edge."]}, "run_times": ["HSE06 relaxation and search for lower electronic states in our DFT code, 3 runs (144 atoms): 27 to 45 s each on one H100.", "HSE06 in our DFT code: both charges' relaxations, the points of both curves, and the searches for lower electronic states (144 atoms): 162 s on one H100.", "HSE06 relaxation of the perfect supercell, and band edges in the primitive cell, in our DFT code (144 atoms): 18 s on one H200.", "HSE06 electron–phonon couplings with the band edges in our DFT code (144 atoms): 119 s on one H100.", "DD-r²SCAN in our DFT code: both charges' relaxations, the points of both curves, and the searches for lower electronic states (144 atoms): 186 s on one H100.", "DD-r²SCAN relaxation of the perfect supercell, and band edges in the primitive cell, in our DFT code (144 atoms): 30 s on one H200.", "HISS in our DFT code: both charges' relaxations, the points of both curves, and the searches for lower electronic states (144 atoms): 313 s on one H100.", "HISS relaxation of the perfect supercell, and band edges in the primitive cell, in our DFT code (144 atoms): 29 s on one H100.", "r²SCAN in our DFT code: both charges' relaxations, the points of both curves, and the searches for lower electronic states (144 atoms): 1,085 s on 32 vCPUs (AMD EPYC 9755).", "r²SCAN relaxation of the perfect supercell, and band edges in the primitive cell, in our DFT code (144 atoms): 14 s on 32 vCPUs (AMD EPYC)."]}